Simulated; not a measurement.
{"series": "Adatoms on Mo(110) with Ag in a quarter of its top layer", "what_changes": "the adatom", "about": "These values are gathered from the members' own records, and the series may have further members that aren't given here. A pair of members is compared in the methods that have both. The methods disagree on it if two put it in opposite orders, each by more than any stated margin, and it's otherwise too close to tell if one is within that margin. Signs are counted likewise. A percentage is null where the mean size is within the margin. Agreement between methods doesn't show that they're right.", "quantities": [{"quantity": "barrier for hopping, in the easiest direction, in eV", "methods_and_checks": ["Plane-wave PAW in the DFT code. Sites and paths were searched on a learned potential that was corrected to each member's first method, and were converged in every semilocal one, while any hybrid's values are single points. A barrier for hopping is the highest saddle on the lowest route that was found from the adatom's lowest site to a copy of it, less that site's energy. On flat faces, mostly of metals, r²SCAN+rVV10's barriers have a median error of 26% against 87 measurements, which misses our mark of 20%. No strained, capped, alloyed or partly covered metal was among them."], "members": [{"member": "Co", "note": "Its own record lists a doubt.", "r²SCAN+rVV10": 0.854, "PBEsol": 1.267, "RPBE": 1.086}, {"member": "Cu", "r²SCAN+rVV10": 0.591, "PBEsol": 0.613, "RPBE": 0.537}, {"member": "Mo", "r²SCAN+rVV10": 1.565, "PBEsol": 1.789, "RPBE": 1.594}, {"member": "Ru", "note": "Its own record lists a doubt, and the adatom is only metastable on the surface. A rearranged structure has an adsorption energy of -7.23 eV in r²SCAN+rVV10.", "r²SCAN+rVV10": 1.794, "PBEsol": 1.779, "RPBE": 1.687}, {"member": "W", "note": "Its own record lists a doubt, and the adatom is only metastable on the surface. A rearranged structure has an adsorption energy of -8.93 eV in r²SCAN+rVV10.", "r²SCAN+rVV10": 1.709, "PBEsol": 1.704, "RPBE": 1.445}], "agreement": {"margin": 0.02, "all methods": {"on_each_member's_sign": {"agree": 5, "disagree": 0}, "on_each_pair's_order": {"agree": 8, "disagree": 1, "too_close_to_tell": 1}}, "PBEsol against r²SCAN+rVV10": {"on_each_member's_sign": {"agree": 5, "disagree": 0}, "on_each_pair's_order": {"agree": 8, "disagree": 1, "too_close_to_tell": 1}, "mean_difference": 0.128, "mean_absolute_difference_as_percent_of_the_mean_size": 10.4, "mean_absolute_difference_in_changes_between_members_as_percent_of_their_mean_size": 33.3}, "RPBE against r²SCAN+rVV10": {"on_each_member's_sign": {"agree": 5, "disagree": 0}, "on_each_pair's_order": {"agree": 9, "disagree": 1}, "mean_difference": -0.0328, "mean_absolute_difference_as_percent_of_the_mean_size": 10.5, "mean_absolute_difference_in_changes_between_members_as_percent_of_their_mean_size": 34.6}}}, {"quantity": "barrier for exchange with a surface atom, in eV", "methods_and_checks": ["Plane-wave PAW in the DFT code. Sites and paths were searched on a learned potential that was corrected to each member's first method, and were converged in every semilocal one, while any hybrid's values are single points. In an exchange the adatom takes a surface atom's place, and that atom becomes the adatom. On flat faces, mostly of metals, r²SCAN+rVV10's barriers have a median error of 26% against 87 measurements, which misses our mark of 20%. No strained, capped, alloyed or partly covered metal was among them."], "members": [{"member": "Co", "note": "Its own record lists a doubt.", "r²SCAN+rVV10": 1.382, "PBEsol": 1.441, "RPBE": 1.14}, {"member": "Cu", "r²SCAN+rVV10": 0.526, "PBEsol": 0.602, "RPBE": 0.448}, {"member": "Mo", "r²SCAN+rVV10": 1.478, "PBEsol": 1.535, "RPBE": 1.157}, {"member": "Ru", "note": "Its own record lists a doubt, and the adatom is only metastable on the surface. A rearranged structure has an adsorption energy of -7.23 eV in r²SCAN+rVV10.", "r²SCAN+rVV10": 1.403, "PBEsol": 1.471, "RPBE": 1.115}, {"member": "W", "note": "Its own record lists a doubt, and the adatom is only metastable on the surface. A rearranged structure has an adsorption energy of -8.93 eV in r²SCAN+rVV10.", "r²SCAN+rVV10": 1.726, "PBEsol": 1.791, "RPBE": 1.41}], "agreement": {"margin": 0.02, "all methods": {"on_each_member's_sign": {"agree": 5, "disagree": 0}, "on_each_pair's_order": {"agree": 8, "disagree": 1, "too_close_to_tell": 1}}, "PBEsol against r²SCAN+rVV10": {"on_each_member's_sign": {"agree": 5, "disagree": 0}, "on_each_pair's_order": {"agree": 10, "disagree": 0}, "mean_difference": 0.065, "mean_absolute_difference_as_percent_of_the_mean_size": 5.0, "mean_absolute_difference_in_changes_between_members_as_percent_of_their_mean_size": 1.9}, "RPBE against r²SCAN+rVV10": {"on_each_member's_sign": {"agree": 5, "disagree": 0}, "on_each_pair's_order": {"agree": 8, "disagree": 1, "too_close_to_tell": 1}, "mean_difference": -0.249, "mean_absolute_difference_as_percent_of_the_mean_size": 19.1, "mean_absolute_difference_in_changes_between_members_as_percent_of_their_mean_size": 22.4}}}, {"quantity": "adsorption energy, in eV", "methods_and_checks": ["Plane-wave PAW in the DFT code. Sites and paths were searched on a learned potential that was corrected to each member's first method, and were converged in every semilocal one, while any hybrid's values are single points. An adsorption energy is from the clean slab and the free atom, and is negative where the atom binds. Against 26 measured adsorption energies of metal atoms, nearly all on metals, r²SCAN+rVV10's median error is 26% (0.53 eV; always guessing the measured median gives 15%), and it binds too strongly in 21. That misses our mark of 10%."], "members": [{"member": "Co", "note": "Its own record lists a doubt.", "r²SCAN+rVV10": -4.226, "PBEsol": -5.223, "RPBE": -3.949}, {"member": "Cu", "r²SCAN+rVV10": -3.789, "PBEsol": -3.784, "RPBE": -2.989}, {"member": "Mo", "r²SCAN+rVV10": -4.845, "PBEsol": -5.947, "RPBE": -4.68}, {"member": "Ru", "note": "Its own record lists a doubt, and the adatom is only metastable on the surface. A rearranged structure has an adsorption energy of -7.23 eV in r²SCAN+rVV10.", "r²SCAN+rVV10": -6.182, "PBEsol": -7.153, "RPBE": -5.706}, {"member": "W", "note": "Its own record lists a doubt, and the adatom is only metastable on the surface. A rearranged structure has an adsorption energy of -8.93 eV in r²SCAN+rVV10.", "r²SCAN+rVV10": -6.513, "PBEsol": -7.395, "RPBE": -6.094}], "agreement": {"margin": 0.02, "all methods": {"on_each_member's_sign": {"agree": 5, "disagree": 0}, "on_each_pair's_order": {"agree": 10, "disagree": 0}}, "PBEsol against r²SCAN+rVV10": {"on_each_member's_sign": {"agree": 5, "disagree": 0}, "on_each_pair's_order": {"agree": 10, "disagree": 0}, "mean_difference": -0.789, "mean_absolute_difference_as_percent_of_the_mean_size": 15.5, "mean_absolute_difference_in_changes_between_members_as_percent_of_their_mean_size": 31.5}, "RPBE against r²SCAN+rVV10": {"on_each_member's_sign": {"agree": 5, "disagree": 0}, "on_each_pair's_order": {"agree": 10, "disagree": 0}, "mean_difference": 0.427, "mean_absolute_difference_as_percent_of_the_mean_size": 8.4, "mean_absolute_difference_in_changes_between_members_as_percent_of_their_mean_size": 19.8}}}]}